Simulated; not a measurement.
{"formula": "CaMgMnO4F", "space_group": "C2/c", "property": "band gap", "method": {"name": "HSE06, without phonons or spin–orbit coupling", "program": "dft", "known_error": "In our tests on 44 magnetic insulators of 3d metals, HSE06 missed the measured gap, mostly an edge of absorption, by 0.7 eV on average, and was usually too wide."}, "notes": ["Excitations within a partly filled d shell can absorb light far below this gap.", "Coordinates of k are in the reciprocal axes of the conventional cell.", "The remaining notes are on the crystal's structure and ground state.", "r²SCAN+U can choose the wrong magnetic order, or give one to a crystal that really has none."], "structure": {"cell": {"a": 6.714, "b": 8.922, "c": 7.041, "beta": 113.38}, "sites": [["Ca", "4e", 0, 0.3329, 0.25], ["Mg", "4a", 0, 0, 0], ["Mn", "4e", 0, 0.6792, 0.25], ["O", "8f", 0.1142, 0.2156, 0.6189], ["O", "8f", 0.1774, 0.439, 0.9209], ["F", "4e", 0, 0.0807, 0.25]], "relaxed_in": "r²SCAN+U (U = 1.7 eV on Mn)", "starting_structure": "a calculated one from the Open Quantum Materials Database"}, "values": {"band_gap_eV": 3.5, "gap_type": "indirect", "valence_top_at": "zone-boundary point k = (0, 1, 0.5)", "conduction_bottom_at": "zone-boundary point k = (0, 1, 0)", "least_direct_gap_eV": 3.59, "least_direct_gap_at": "zone-boundary point k = (0, 1, 0.5)", "sizes_of_the_largest_moments_within_atomic_spheres_μB": {"Mn": 1.58}}, "ground_state": {"method": "r²SCAN+U", "program": "dft", "energy_above_hull_meV_per_atom": 91, "band_gap_eV": 2.07, "magnetic_order": "antiferromagnetic"}, "run_times": {"this_property": ["HSE06 single point with band energies (16 atoms, 45 k-points, bands at 7 k-points, spin-polarised): 45 s on 16 vCPUs (AMD EPYC)."]}}